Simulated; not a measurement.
{"formula": "CoSc2IrO8", "space_group": "Cmmm", "property": "plasma frequency and Fermi velocity", "method": {"name": "r²SCAN+U (U = 2.3 eV on Co)", "program": "The DFT code and BoltzTraP2 26.3.1", "known_error": "In our tests on 28 metals, its plasma frequencies missed the measured ones by 13% in the median and were mostly too high, most of all in the magnets Fe and FeSn, at 1.7 and 2.6 times the measured."}, "notes": ["BoltzTraP2 interpolated the bands from 1658 irreducible k-points. The sums over the Fermi surface are at 300 K, without spin–orbit coupling. The plasma frequency is Drude's, unscreened. All electrons are taken to have one mean free path λ, which isn't calculated. Correlations that make electrons heavier are left out.", "These figures depend on the U, and this method can leave a real Mott insulator metallic.", "These are the figures of the magnetic order that is given, and can change much with that order.", "The remaining notes are on the crystal's structure and ground state.", "The magnetic orders were compared without spin–orbit coupling, which is strong on Ir, and can change which is lowest.", "r²SCAN+U can choose the wrong magnetic order, or give one to a crystal that really has none."], "caution": "Some of these results are doubtful; see the notes after them.", "values": {"plasma_frequency_eV": 1.26, "rms_fermi_velocity_1e5_m_per_s": 1.67, "resistivity_times_mean_free_path_1e-16_ohm_m2": 56.8, "lowest_plasma_frequency_eV": 1.16, "highest_plasma_frequency_eV": 1.39, "resistivity_times_mean_free_path_along_best_axis_1e-16_ohm_m2": 46.8, "resistivity_times_mean_free_path_along_worst_axis_1e-16_ohm_m2": 74.4, "spin_polarisation_of_current_percent": -67}, "structure": {"cell": {"a": 6.407, "b": 6.72, "c": 6.303}, "sites": [["Co", "2a", 0, 0, 0], ["Sc", "4l", 0, 0.5, 0.2433], ["Ir", "2d", 0, 0, 0.5], ["O", "4g", 0.2845, 0, 0], ["O", "4h", 0.2931, 0, 0.5], ["O", "8n", 0, 0.1867, 0.2738]], "relaxed_in": "r²SCAN+U (U = 2.3 eV on Co)", "starting_structure": "a calculated one from the Alexandria database"}, "ground_state": {"method": "r²SCAN+U", "program": "dft", "energy_above_hull_meV_per_atom": 95, "magnetic_order": "ferrimagnetic"}, "notes_on_the_results": {"notes": ["The plasma frequency is 1.39 eV along a, 1.21 along b and 1.16 along c, with a root mean square of 1.26.", "The resistivity times λ is 46.8 × 10⁻¹⁶ Ω m² along a, 55.3 along b and 74.4 along c, with a harmonic mean of 56.8.", "The mean plasma frequency is 0.51 eV for the majority spin and 1.15 eV for the minority spin, which add in squares. In these sums the two spins have 0.01 and 0.23 states per eV and atom, with root-mean-square velocities of 2.75 and 1.58 × 10⁵ m/s. With one relaxation time, the current's spin polarisation is 67%, in favour of the minority spin.", "In this method it has few carriers, whose number rests on a slight overlap of the bands, so these figures are only rough.", "The remaining notes are on the crystal's structure and ground state.", "The crystal comes out as a metal with its U, which suits insulators: a U favours moments, and an order of charges or orbitals that would open a gap can be missed.", "Spin–orbit coupling takes the ground state's density of states at the Fermi level from 0.26 to 0.32 per eV per atom."]}, "run_times": {"this_property": ["r²SCAN+U single point with band energies, 9 runs (12 atoms, 640 k-points, spin-polarised): from 15 s (bands at 111 k-points) to 29 s (bands at 665 k-points) on 16 vCPUs (AMD EPYC), summing to 3.6 min.", "BoltzTraP2, band interpolation and Boltzmann transport, 4 runs (12 atoms, 6 bands): from 3 s (244 irreducible k-points) to 22 s (1,658 irreducible k-points) on 4 vCPUs (AMD EPYC), summing to 35 s.", "Together these used 60 vCPU-minutes."]}}